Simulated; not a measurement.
{"material": "amorphous Al₀.₈Y₀.₂O₁.₅ on GaAs", "family": "amorphous insulators on silicon, germanium and other cubic channels", "design": {"channel": "GaAs", "host": "Al", "guest": "Y", "share": 0.2, "nitrogen": 0}, "what": "one periodic stack of amorphous Al₀.₈Y₀.₂O₁.₅ and GaAs(001), with two interfaces", "formula": "Al48Ga48Y12As40O102", "method": "A stack is periodic, with two abrupt interfaces on GaAs(001), and has no native oxide, interlayer, hydrogen or fixed charge. Both of the channel's faces end in Ga. The insulator has just enough extra anions to take the electrons of the faces' cut bonds. The insulator was melted and quenched between the faces by the learned potential PET-MAD, with every mass set to 25 u, under restraints that keep the channel whole, its back bonds free of anions, the anions apart and the film unpolarised. Then r²SCAN relaxed it for up to about eight steps at one k-point, with the channel's inner planes held, and lined up the two sides by the potentials at their atoms. The insulator's edges are medians over 6 cells of the glass alone, which PET-MAD quenched and r²SCAN relaxed. They are from PBE0 with 1/ε∞ of exact exchange, in one snapshot of PET-MAD's zero-point and 300 K vibrations. The channel's edges are HSE06's at r²SCAN's lattice, with the valence edge raised as spin–orbit coupling raises r²SCAN's. The code is our DFT code, but for the channel's lattice and spin–orbit shift and the glass's ε∞, which are VASP's.", "check_against_measurements": {"summary": "This method failed its check, against internal photoemission from one group on 12 channels and photoemission from seven groups on silicon. Between channels, a change in the insulator's conduction edge over the channel's valence edge was 0.68 eV off (root mean square), where 0.5 was allowed and predicting no change gives 0.70. A change of insulator was 0.69 eV off for electrons, against 0.64, and 0.87 for holes, against 0.92. Without silica, both were about twice as far off as predicting no change. Against internal photoemission, the conduction edges of insulators other than silica lay 0.5 eV too low on silicon, on average, and 0.5 eV too high on germanium. Barriers for holes were 0.7 eV too high on average, and Al₂O₃'s and HfO₂'s on silicon 0.9 to 2.3 eV too high. Nine of the alloy channels weren't compared, SiGe among them. The channel's gap, which the barrier for electrons subtracts, is unchecked, as are the density, the permittivity and the bonds.", "properties": {}}, "caveats": ["The potential feels no long-range field, and it sets where the ions near the interface end up, and so the interface's dipole. Melting eight pairs again in r²SCAN moved their mean barriers by up to 0.7 eV, and the standard errors leave that out.", "A stack has a gap if r²SCAN gives it over 0.3 eV at its one k-point. The others are averaged in, and the mean is unsound if they are the majority.", "By our own rule, a cell is partly crystallised if its cations' strongest Bragg peak is over half a perfect crystal's. Glassy ones have 0.15 to 0.4 of it, and some lie between.", "The hybrid's gaps of these glasses can miss those of real films by about 2 eV either way. Silica's is 9.9 eV against a measured 8.9 (Afanas'ev and Stesmans, 2000)."], "against_photoemission": "This very pair wasn't compared. In the check's Al₂O₃ on GaAs, the insulator's conduction edge over the channel's valence edge is 0.12 eV below one group's measured value, and the barrier for holes is 1.19 eV above what follows from that group's gap of the insulator. This design may miss by another amount.", "this_stack": {"electron_barrier_ev": 2.132, "hole_barrier_ev": 3.529, "r2scan_gap_at_one_k_point_ev": 1.667}, "mean_of_all_stacks": {"electron_barrier_ev": 2.102, "hole_barrier_ev": 3.559, "percent_with_a_gap": 100.0}, "partly_crystallised": false, "strongest_bragg_peak_of_the_cations": 0.284, "mean_atom_of_the_channel_faces": {"bonds_to_insulator_anions": 1.938, "bonds_to_insulator_cations": 0.188, "bonds_along_the_face": 0.0, "share_with_under_four_bonds": 0.062}, "largest_force_left_ev_angstrom": 0.106, "quench_ps": 13.8, "structure_from_learned_potential": {"lattice_angstrom": [[11.336, 0.0, 0.0], [0.0, 11.336, 0.0], [0.0, 0.0, 32.115]], "sites_fractional": [["Ga", 0.0214, 0.031, 0.445], ["Ga", 0.2182, 0.2183, 0.4308], ["Ga", 0.9785, 0.4947, 0.4501], ["Ga", 0.2776, 0.7684, 0.4399], ["Ga", 0.4784, 0.9826, 0.4401], ["Ga", 0.7626, 0.2835, 0.4488], ["Ga", 0.5161, 0.5132, 0.4306], ["Ga", 0.7268, 0.722, 0.447], ["As", 0.1218, 0.3888, 0.4018], ["As", 0.3742, 0.1206, 0.3942], ["As", 0.1242, 0.8775, 0.401], ["As", 0.3777, 0.6322, 0.3927], ["As", 0.6333, 0.3717, 0.3948], ["As", 0.8717, 0.1346, 0.4028], ["As", 0.6283, 0.8717, 0.4012], ["As", 0.8724, 0.624, 0.4006], ["Ga", 0.9963, 0.2542, 0.3557], ["Ga", 0.2457, 0.9952, 0.3523], ["Ga", 0.0013, 0.7507, 0.3556], ["Ga", 0.2494, 0.5013, 0.353], ["Ga", 0.5015, 0.2489, 0.3524], ["Ga", 0.7527, 0.0026, 0.3565], ["Ga", 0.5074, 0.7565, 0.3521], ["Ga", 0.754, 0.5023, 0.3526], ["As", 0.125, 0.125, 0.3089], ["As", 0.375, 0.375, 0.3089], ["As", 0.125, 0.625, 0.3089], ["As", 0.375, 0.875, 0.3089], ["As", 0.625, 0.125, 0.3089], ["As", 0.875, 0.375, 0.3089], ["As", 0.625, 0.625, 0.3089], ["As", 0.875, 0.875, 0.3089], ["Ga", 0.0, 0.0, 0.2647], ["Ga", 0.25, 0.25, 0.2647], ["Ga", 0.0, 0.5, 0.2647], ["Ga", 0.25, 0.75, 0.2647], ["Ga", 0.5, 0.0, 0.2647], ["Ga", 0.75, 0.25, 0.2647], ["Ga", 0.5, 0.5, 0.2647], ["Ga", 0.75, 0.75, 0.2647], ["As", 0.125, 0.375, 0.2206], ["As", 0.375, 0.125, 0.2206], ["As", 0.125, 0.875, 0.2206], ["As", 0.375, 0.625, 0.2206], ["As", 0.625, 0.375, 0.2206], ["As", 0.875, 0.125, 0.2206], ["As", 0.625, 0.875, 0.2206], ["As", 0.875, 0.625, 0.2206], ["Ga", 0.0, 0.25, 0.1765], ["Ga", 0.25, 0.0, 0.1765], ["Ga", 0.0, 0.75, 0.1765], ["Ga", 0.25, 0.5, 0.1765], ["Ga", 0.5, 0.25, 0.1765], ["Ga", 0.75, 0.0, 0.1765], ["Ga", 0.5, 0.75, 0.1765], ["Ga", 0.75, 0.5, 0.1765], ["As", 0.125, 0.125, 0.1324], ["As", 0.375, 0.375, 0.1324], ["As", 0.125, 0.625, 0.1324], ["As", 0.375, 0.875, 0.1324], ["As", 0.625, 0.125, 0.1324], ["As", 0.875, 0.375, 0.1324], ["As", 0.625, 0.625, 0.1324], ["As", 0.875, 0.875, 0.1324], ["Ga", 0.9957, 0.0125, 0.0872], ["Ga", 0.2454, 0.247, 0.0859], ["Ga", 0.0048, 0.4975, 0.088], ["Ga", 0.2514, 0.7539, 0.0875], ["Ga", 0.497, 0.0037, 0.0872], ["Ga", 0.7515, 0.2475, 0.0872], ["Ga", 0.5006, 0.504, 0.0889], ["Ga", 0.7482, 0.7549, 0.0899], ["As", 0.1194, 0.3779, 0.0372], ["As", 0.3695, 0.1224, 0.0412], ["As", 0.1265, 0.8892, 0.0454], ["As", 0.3993, 0.6459, 0.0447], ["As", 0.6315, 0.3831, 0.0445], ["As", 0.8816, 0.1449, 0.0382], ["As", 0.6386, 0.8869, 0.0441], ["As", 0.8804, 0.6333, 0.0486], ["Ga", 0.9529, 0.3122, 0.9852], ["Ga", 0.2546, 0.9768, 0.9913], ["Ga", 0.9852, 0.7757, 0.0067], ["Ga", 0.2756, 0.5047, 0.0105], ["Ga", 0.4888, 0.2755, 0.0041], ["Ga", 0.7762, 0.9956, 0.9975], ["Ga", 0.559, 0.7518, 0.9934], ["Ga", 0.7551, 0.5213, 0.0037], ["O", 0.0668, 0.7496, 0.633], ["Al", 0.6362, 0.816, 0.7266], ["O", 0.2219, 0.6878, 0.8868], ["Al", 0.1359, 0.0575, 0.9035], ["O", 0.6672, 0.0861, 0.7854], ["Y", 0.318, 0.2478, 0.9273], ["O", 0.4142, 0.1502, 0.8817], ["O", 0.6094, 0.0993, 0.5632], ["O", 0.936, 0.9659, 0.485], ["O", 0.7528, 0.4582, 0.689], ["O", 0.2883, 0.4001, 0.6786], ["O", 0.1295, 0.1813, 0.6214], ["O", 0.0056, 0.8581, 0.7945], ["O", 0.5769, 0.8693, 0.5224], ["Al", 0.9324, 0.9145, 0.5336], ["O", 0.0735, 0.5542, 0.5748], ["Al", 0.4121, 0.1931, 0.8311], ["Al", 0.0708, 0.5851, 0.6282], ["O", 0.9555, 0.0682, 0.8416], ["O", 0.7748, 0.2669, 0.8451], ["Y", 0.6124, 0.492, 0.5218], ["Al", 0.35, 0.5423, 0.5038], ["O", 0.4423, 0.4489, 0.4766], ["O", 0.7962, 0.9401, 0.5601], ["Al", 0.1639, 0.3218, 0.6462], ["O", 0.9163, 0.0887, 0.6558], ["Al", 0.7478, 0.4162, 0.8549], ["Al", 0.5462, 0.7656, 0.6367], ["Y", 0.2707, 0.0685, 0.5966], ["O", 0.2181, 0.9022, 0.6205], ["Al", 0.9965, 0.1494, 0.7975], ["O", 0.1498, 0.4515, 0.8421], ["O", 0.784, 0.7466, 0.5013], ["O", 0.0484, 0.6107, 0.8052], ["O", 0.3898, 0.4049, 0.9783], ["O", 0.489, 0.1904, 0.9567], ["Al", 0.5095, 0.7641, 0.8996], ["Al", 0.9652, 0.7187, 0.7807], ["Al", 0.5339, 0.422, 0.7912], ["O", 0.0615, 0.4404, 0.6501], ["Al", 0.0083, 0.9213, 0.8422], ["O", 0.1568, 0.9303, 0.8669], ["O", 0.025, 0.3211, 0.553], ["Y", 0.3581, 0.8261, 0.7419], ["Al", 0.9518, 0.8658, 0.93], ["O", 0.8187, 0.6952, 0.8093], ["Al", 0.535, 0.0258, 0.7661], ["O", 0.7749, 0.6869, 0.5737], ["O", 0.9426, 0.2607, 0.9333], ["O", 0.5867, 0.4216, 0.7392], ["O", 0.6578, 0.6247, 0.974], ["O", 0.7425, 0.9416, 0.7198], ["O", 0.6274, 0.5985, 0.462], ["O", 0.3854, 0.9926, 0.55], ["O", 0.899, 0.3619, 0.473], ["O", 0.0372, 0.9817, 0.5699], ["O", 0.6827, 0.4526, 0.9018], ["Al", 0.9636, 0.7619, 0.6774], ["O", 0.6779, 0.3044, 0.4982], ["O", 0.6737, 0.6591, 0.7369], ["O", 0.5439, 0.8431, 0.946], ["Y", 0.8461, 0.1348, 0.8986], ["O", 0.2262, 0.0809, 0.9483], ["Al", 0.2745, 0.1231, 0.7711], ["O", 0.0231, 0.2972, 0.811], ["O", 0.9975, 0.0111, 0.9223], ["Y", 0.9623, 0.1531, 0.5942], ["O", 0.3284, 0.2297, 0.734], ["Y", 0.3952, 0.7938, 0.5347], ["Al", 0.6234, 0.5576, 0.6934], ["Y", 0.4434, 0.3579, 0.626], ["O", 0.565, 0.3522, 0.5709], ["O", 0.2195, 0.4852, 0.5232], ["Al", 0.6604, 0.1783, 0.83], ["Al", 0.206, 0.7302, 0.9419], ["O", 0.8665, 0.4527, 0.9692], ["O", 0.1358, 0.13, 0.4657], ["O", 0.9772, 0.9058, 0.6968], ["Al", 0.2202, 0.3404, 0.7241], ["O", 0.9859, 0.7701, 0.548], ["Al", 0.6822, 0.9908, 0.5939], ["Al", 0.6225, 0.1326, 0.6767], ["O", 0.3996, 0.4849, 0.7978], ["O", 0.8114, 0.2488, 0.562], ["O", 0.3071, 0.4351, 0.901], ["Al", 0.3726, 0.1211, 0.6967], ["Al", 0.1565, 0.2956, 0.8402], ["Al", 0.7026, 0.8086, 0.5471], ["O", 0.4564, 0.6077, 0.5366], ["Y", 0.2413, 0.5772, 0.7869], ["O", 0.2811, 0.7756, 0.8015], ["O", 0.8961, 0.4662, 0.8598], ["O", 0.2891, 0.8439, 0.9624], ["O", 0.3817, 0.8692, 0.4661], ["Al", 0.6704, 0.337, 0.7049], ["O", 0.6534, 0.6517, 0.6487], ["Al", 0.3305, 0.5534, 0.6818], ["Al", 0.1449, 0.413, 0.5635], ["O", 0.5391, 0.2743, 0.8165], ["Al", 0.8039, 0.725, 0.8646], ["O", 0.9076, 0.839, 0.8771], ["O", 0.8737, 0.4808, 0.7722], ["Al", 0.5217, 0.018, 0.5259], ["Al", 0.7917, 0.6815, 0.6274], ["Al", 0.1809, 0.5269, 0.8892], ["Al", 0.1363, 0.6321, 0.5286], ["Al", 0.6602, 0.2441, 0.5492], ["Y", 0.9504, 0.4864, 0.7078], ["Al", 0.7738, 0.0788, 0.746], ["O", 0.2603, 0.6753, 0.4896], ["O", 0.2684, 0.596, 0.9608], ["O", 0.2837, 0.0109, 0.7217], ["O", 0.7249, 0.1939, 0.7136], ["O", 0.2076, 0.7461, 0.5645], ["Al", 0.665, 0.5981, 0.9173], ["Y", 0.5457, 0.0372, 0.9201], ["Al", 0.8382, 0.9603, 0.6714], ["O", 0.1389, 0.4513, 0.7474], ["Al", 0.7504, 0.5781, 0.78], ["O", 0.5397, 0.8729, 0.7654], ["Al", 0.2656, 0.7501, 0.6185], ["O", 0.3791, 0.1572, 0.6443], ["Y", 0.0636, 0.0704, 0.7064], ["O", 0.8161, 0.4985, 0.5347], ["O", 0.3146, 0.6484, 0.7245], ["O", 0.6247, 0.8492, 0.5994], ["Al", 0.9143, 0.5025, 0.9156], ["O", 0.5325, 0.0844, 0.4787], ["O", 0.0548, 0.7636, 0.952], ["O", 0.1269, 0.0946, 0.775], ["O", 0.4104, 0.8516, 0.8741], ["O", 0.9164, 0.6103, 0.6507], ["O", 0.0636, 0.516, 0.922], ["O", 0.8302, 0.8177, 0.6499], ["O", 0.6591, 0.0786, 0.8702], ["O", 0.4804, 0.5233, 0.6693], ["O", 0.2769, 0.2414, 0.812], ["O", 0.4149, 0.7545, 0.6098], ["O", 0.8701, 0.8674, 0.9777], ["Al", 0.271, 0.817, 0.8545], ["O", 0.4107, 0.0699, 0.7945], ["O", 0.6982, 0.0362, 0.6448], ["O", 0.1175, 0.256, 0.6965], ["Al", 0.0886, 0.8405, 0.5877], ["O", 0.4936, 0.6147, 0.918], ["O", 0.9626, 0.6801, 0.726], ["Al", 0.8818, 0.6448, 0.531], ["O", 0.6632, 0.4908, 0.8146], ["O", 0.828, 0.6351, 0.9101], ["Al", 0.9915, 0.4631, 0.814], ["O", 0.7272, 0.0561, 0.9485], ["O", 0.252, 0.3613, 0.599], ["O", 0.0078, 0.5964, 0.4959], ["O", 0.2353, 0.614, 0.6431], ["Al", 0.8863, 0.3597, 0.5303], ["O", 0.5168, 0.0766, 0.7129], ["O", 0.5231, 0.8113, 0.6886], ["O", 0.6516, 0.7262, 0.8792], ["O", 0.5831, 0.2767, 0.6635], ["O", 0.1605, 0.2019, 0.8836], ["Al", 0.3883, 0.5173, 0.9366], ["O", 0.9157, 0.1169, 0.7533]]}, "structure_after_r2scan": {"lattice_angstrom": [[11.336, 0.0, 0.0], [0.0, 11.336, 0.0], [0.0, 0.0, 32.115]], "sites_fractional": [["Ga", 0.017, 0.0225, 0.4446], ["Ga", 0.2173, 0.2125, 0.4305], ["Ga", 0.9727, 0.4791, 0.4487], ["Ga", 0.2705, 0.7588, 0.4392], ["Ga", 0.4722, 0.9727, 0.4405], ["Ga", 0.7562, 0.2713, 0.4471], ["Ga", 0.5097, 0.506, 0.4287], ["Ga", 0.7214, 0.7099, 0.4468], ["As", 0.1205, 0.382, 0.4011], ["As", 0.3735, 0.1152, 0.3944], ["As", 0.1207, 0.8718, 0.4006], ["As", 0.3745, 0.6288, 0.3916], ["As", 0.6306, 0.3663, 0.3937], ["As", 0.8689, 0.1273, 0.402], ["As", 0.6264, 0.8661, 0.402], ["As", 0.8701, 0.6166, 0.4006], ["Ga", 0.9941, 0.2499, 0.3554], ["Ga", 0.243, 0.9919, 0.3526], ["Ga", 0.9974, 0.7462, 0.3555], ["Ga", 0.2467, 0.498, 0.3526], ["Ga", 0.4981, 0.2453, 0.3522], ["Ga", 0.7492, 0.9979, 0.3562], ["Ga", 0.5059, 0.7549, 0.3522], ["Ga", 0.7512, 0.4995, 0.3524], ["As", 0.125, 0.125, 0.3089], ["As", 0.375, 0.375, 0.3089], ["As", 0.125, 0.625, 0.3089], ["As", 0.375, 0.875, 0.3089], ["As", 0.625, 0.125, 0.3089], ["As", 0.875, 0.375, 0.3089], ["As", 0.625, 0.625, 0.3089], ["As", 0.875, 0.875, 0.3089], ["Ga", 0.0, 0.0, 0.2647], ["Ga", 0.25, 0.25, 0.2647], ["Ga", 0.0, 0.5, 0.2647], ["Ga", 0.25, 0.75, 0.2647], ["Ga", 0.5, 0.0, 0.2647], ["Ga", 0.75, 0.25, 0.2647], ["Ga", 0.5, 0.5, 0.2647], ["Ga", 0.75, 0.75, 0.2647], ["As", 0.125, 0.375, 0.2206], ["As", 0.375, 0.125, 0.2206], ["As", 0.125, 0.875, 0.2206], ["As", 0.375, 0.625, 0.2206], ["As", 0.625, 0.375, 0.2206], ["As", 0.875, 0.125, 0.2206], ["As", 0.625, 0.875, 0.2206], ["As", 0.875, 0.625, 0.2206], ["Ga", 0.0, 0.25, 0.1765], ["Ga", 0.25, 0.0, 0.1765], ["Ga", 0.0, 0.75, 0.1765], ["Ga", 0.25, 0.5, 0.1765], ["Ga", 0.5, 0.25, 0.1765], ["Ga", 0.75, 0.0, 0.1765], ["Ga", 0.5, 0.75, 0.1765], ["Ga", 0.75, 0.5, 0.1765], ["As", 0.125, 0.125, 0.1324], ["As", 0.375, 0.375, 0.1324], ["As", 0.125, 0.625, 0.1324], ["As", 0.375, 0.875, 0.1324], ["As", 0.625, 0.125, 0.1324], ["As", 0.875, 0.375, 0.1324], ["As", 0.625, 0.625, 0.1324], ["As", 0.875, 0.875, 0.1324], ["Ga", 0.9976, 0.0098, 0.0872], ["Ga", 0.2444, 0.2459, 0.0856], ["Ga", 0.0056, 0.4949, 0.0881], ["Ga", 0.2533, 0.7507, 0.0877], ["Ga", 0.4973, 0.0023, 0.087], ["Ga", 0.7511, 0.2474, 0.0871], ["Ga", 0.5006, 0.5022, 0.0889], ["Ga", 0.7478, 0.7546, 0.09], ["As", 0.1145, 0.3699, 0.0369], ["As", 0.3645, 0.1145, 0.0412], ["As", 0.1234, 0.8805, 0.0456], ["As", 0.3967, 0.6403, 0.0435], ["As", 0.6258, 0.3767, 0.0446], ["As", 0.8791, 0.1382, 0.0376], ["As", 0.6326, 0.8795, 0.0431], ["As", 0.8765, 0.6278, 0.0496], ["Ga", 0.9399, 0.2999, 0.9843], ["Ga", 0.25, 0.9618, 0.991], ["Ga", 0.9815, 0.7653, 0.007], ["Ga", 0.2714, 0.4951, 0.0112], ["Ga", 0.4831, 0.2667, 0.0042], ["Ga", 0.7731, 0.9857, 0.9979], ["Ga", 0.553, 0.7396, 0.9921], ["Ga", 0.7491, 0.5155, 0.0058], ["O", 0.0505, 0.7276, 0.6321], ["Al", 0.6271, 0.7931, 0.7259], ["O", 0.2101, 0.6678, 0.8867], ["Al", 0.1317, 0.0378, 0.9031], ["O", 0.6554, 0.0609, 0.7856], ["Y", 0.313, 0.2312, 0.9276], ["O", 0.4074, 0.1299, 0.8822], ["O", 0.6057, 0.0778, 0.5631], ["O", 0.935, 0.9566, 0.4855], ["O", 0.742, 0.4329, 0.6882], ["O", 0.2798, 0.3771, 0.6773], ["O", 0.1214, 0.1645, 0.6165], ["O", 0.9952, 0.8343, 0.7952], ["O", 0.5723, 0.8491, 0.5219], ["Al", 0.9309, 0.8946, 0.5327], ["O", 0.0638, 0.5359, 0.574], ["Al", 0.4021, 0.1696, 0.8313], ["Al", 0.0608, 0.5638, 0.6278], ["O", 0.9441, 0.0462, 0.8411], ["O", 0.7647, 0.2465, 0.8431], ["Y", 0.6008, 0.47, 0.5191], ["Al", 0.338, 0.5258, 0.5006], ["O", 0.4297, 0.4341, 0.472], ["O", 0.7946, 0.9208, 0.56], ["Al", 0.1565, 0.3003, 0.6438], ["O", 0.9106, 0.0635, 0.6541], ["Al", 0.7366, 0.395, 0.8543], ["Al", 0.5425, 0.7419, 0.6353], ["Y", 0.2589, 0.0421, 0.5963], ["O", 0.2131, 0.8746, 0.6215], ["Al", 0.9856, 0.1281, 0.7973], ["O", 0.1411, 0.4301, 0.8422], ["O", 0.781, 0.7318, 0.5009], ["O", 0.0391, 0.5862, 0.8043], ["O", 0.3844, 0.3937, 0.9792], ["O", 0.4858, 0.1815, 0.9566], ["Al", 0.5055, 0.7456, 0.8988], ["Al", 0.9554, 0.6953, 0.781], ["Al", 0.5232, 0.3981, 0.7906], ["O", 0.0534, 0.4183, 0.6491], ["Al", 0.9987, 0.8999, 0.8424], ["O", 0.1482, 0.9096, 0.8668], ["O", 0.0165, 0.3052, 0.5508], ["Y", 0.3462, 0.8007, 0.7418], ["Al", 0.9458, 0.8528, 0.9305], ["O", 0.8108, 0.6707, 0.8098], ["Al", 0.5233, 0.0014, 0.7659], ["O", 0.7757, 0.6699, 0.5733], ["O", 0.9214, 0.2746, 0.9283], ["O", 0.5746, 0.3976, 0.7385], ["O", 0.6535, 0.6138, 0.9737], ["O", 0.7328, 0.9195, 0.72], ["O", 0.6216, 0.5866, 0.461], ["O", 0.3793, 0.9695, 0.5508], ["O", 0.892, 0.3467, 0.4712], ["O", 0.036, 0.9591, 0.5698], ["O", 0.6706, 0.429, 0.9014], ["Al", 0.9528, 0.7386, 0.6779], ["O", 0.6679, 0.2861, 0.4958], ["O", 0.6654, 0.6359, 0.736], ["O", 0.5387, 0.8302, 0.9445], ["Y", 0.8391, 0.1231, 0.8976], ["O", 0.2215, 0.0643, 0.9478], ["Al", 0.2638, 0.1003, 0.7714], ["O", 0.0144, 0.2752, 0.8109], ["O", 0.9906, 0.9991, 0.922], ["Y", 0.9533, 0.1323, 0.5925], ["O", 0.3173, 0.2055, 0.7339], ["Y", 0.3895, 0.7735, 0.5331], ["Al", 0.6146, 0.534, 0.6924], ["Y", 0.4352, 0.3352, 0.6246], ["O", 0.555, 0.3299, 0.5686], ["O", 0.209, 0.47, 0.5214], ["Al", 0.6506, 0.1559, 0.8296], ["Al", 0.1996, 0.7146, 0.9416], ["O", 0.8582, 0.441, 0.973], ["O", 0.132, 0.1225, 0.4636], ["O", 0.9683, 0.8827, 0.6969], ["Al", 0.2102, 0.3153, 0.7222], ["O", 0.9869, 0.7495, 0.5452], ["Al", 0.6788, 0.9701, 0.5938], ["Al", 0.6113, 0.1077, 0.6768], ["O", 0.3887, 0.46, 0.7969], ["O", 0.8037, 0.2296, 0.5591], ["O", 0.2995, 0.4177, 0.9013], ["Al", 0.36, 0.097, 0.6965], ["Al", 0.1475, 0.2751, 0.8405], ["Al", 0.6993, 0.7897, 0.5468], ["O", 0.4471, 0.5871, 0.5332], ["Y", 0.2307, 0.5515, 0.7861], ["O", 0.2687, 0.7504, 0.8007], ["O", 0.8856, 0.4417, 0.8587], ["O", 0.2828, 0.8285, 0.9621], ["O", 0.3759, 0.8571, 0.4654], ["Al", 0.6581, 0.3129, 0.7043], ["O", 0.646, 0.625, 0.6467], ["Al", 0.3216, 0.5302, 0.6809], ["Al", 0.1367, 0.3961, 0.5619], ["O", 0.5287, 0.2502, 0.8157], ["Al", 0.8008, 0.6987, 0.8659], ["O", 0.9009, 0.8175, 0.8784], ["O", 0.8635, 0.4581, 0.7715], ["Al", 0.5154, 0.9967, 0.5268], ["Al", 0.7852, 0.6583, 0.6271], ["Al", 0.1703, 0.5064, 0.8896], ["Al", 0.1249, 0.6175, 0.5279], ["Al", 0.6521, 0.2229, 0.5468], ["Y", 0.9403, 0.4627, 0.7074], ["Al", 0.7626, 0.056, 0.7466], ["O", 0.2497, 0.6615, 0.4878], ["O", 0.2615, 0.5813, 0.9607], ["O", 0.2714, 0.9869, 0.7217], ["O", 0.7124, 0.1696, 0.7138], ["O", 0.2035, 0.724, 0.5643], ["Al", 0.6598, 0.5759, 0.9175], ["Y", 0.5437, 0.0254, 0.922], ["Al", 0.83, 0.9376, 0.6715], ["O", 0.1283, 0.4246, 0.7459], ["Al", 0.7408, 0.5556, 0.7799], ["O", 0.5285, 0.8487, 0.7642], ["Al", 0.2654, 0.7254, 0.6172], ["O", 0.3641, 0.1336, 0.644], ["Y", 0.0539, 0.0465, 0.7073], ["O", 0.8044, 0.4806, 0.5326], ["O", 0.3045, 0.6239, 0.7239], ["O", 0.6215, 0.8279, 0.5986], ["Al", 0.9062, 0.4623, 0.9162], ["O", 0.5237, 0.0696, 0.4808], ["O", 0.0496, 0.7514, 0.9524], ["O", 0.1159, 0.0726, 0.7752], ["O", 0.4015, 0.8242, 0.8723], ["O", 0.9065, 0.5857, 0.6512], ["O", 0.0544, 0.4917, 0.9223], ["O", 0.8178, 0.7932, 0.6515], ["O", 0.6548, 0.06, 0.8707], ["O", 0.4715, 0.5002, 0.6683], ["O", 0.2669, 0.2174, 0.8125], ["O", 0.4132, 0.7283, 0.6074], ["O", 0.8667, 0.8576, 0.9785], ["Al", 0.2613, 0.7929, 0.8538], ["O", 0.3999, 0.0463, 0.7946], ["O", 0.6907, 0.0136, 0.645], ["O", 0.1128, 0.228, 0.6932], ["Al", 0.0837, 0.8171, 0.5881], ["O", 0.4881, 0.5973, 0.9186], ["O", 0.9538, 0.6574, 0.7262], ["Al", 0.8746, 0.6249, 0.53], ["O", 0.6524, 0.4678, 0.8136], ["O", 0.8221, 0.6031, 0.9097], ["Al", 0.9806, 0.4401, 0.8137], ["O", 0.7259, 0.0473, 0.9487], ["O", 0.2449, 0.3456, 0.5974], ["O", 0.9985, 0.5777, 0.4948], ["O", 0.2259, 0.5941, 0.6428], ["Al", 0.878, 0.3432, 0.5288], ["O", 0.5044, 0.0522, 0.7126], ["O", 0.5177, 0.7866, 0.6869], ["O", 0.6482, 0.7049, 0.8798], ["O", 0.5723, 0.2514, 0.6626], ["O", 0.1509, 0.1833, 0.8842], ["Al", 0.3805, 0.5018, 0.9365], ["O", 0.9044, 0.0968, 0.7531]]}, "definitions": "The barrier for holes is the channel's valence edge less the insulator's, and that for electrons is the insulator's conduction edge less the channel's. By our own rule, the glass's valence edge passes over one filled level for every 20 anions, which in oxides usually puts it 0.2 to 0.7 eV under the highest, and with nitrogen can put it further. Its conduction edge passes over up to as many empty levels that are spread over fewer than ten atoms.", "run_times": ["r²SCAN and HSE06 on the channel's crystal in our DFT code (8 atoms): 46 s on 16 vCPUs (Intel Xeon).", "melt, quench and vibrations of the glass with PET-MAD, 6 runs (115 atoms): 1,023 to 2,769 s each on 4 vCPUs (AMD EPYC, Intel Xeon).", "r²SCAN relaxation of the glass in our DFT code, 6 runs (115 atoms): 111 to 410 s each on 16 vCPUs (AMD EPYC, Intel Xeon).", "levels of the glass in our DFT code, once with HSE06 and twice with dielectric-dependent PBE0, 6 runs (115 atoms): 162 to 197 s each on 16 vCPUs (AMD EPYC).", "melt and quench of the insulator on the channel with PET-MAD, 10 runs (250 atoms): 612 to 1,715 s each on 16 vCPUs (AMD EPYC, Intel Xeon).", "r²SCAN relaxation of the stack in our DFT code, 10 runs (250 atoms): 239 to 473 s each on 16 vCPUs (AMD EPYC, Intel Xeon)."]}